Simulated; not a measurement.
{"formula": "Mg8Ga2Si", "space_group": "C2/m", "property": "relaxed structure and formation energy", "method": {"name": "r²SCAN", "program": "dft", "known_error": "On alloys and other crystals with few anions or none in our tests, it missed measured formation enthalpies by 0.05 eV per atom and volumes by 1.5% on average. Its competing phases and elements may have used any of our builds. Put on one zero, their energies agreed within 0.13 meV per atom in nine of ten, but about one magnetic run in fifty ended in another state."}, "notes": ["DFT took every step of the relaxation. No distortion of lower symmetry was looked for, except any that an order of spins or orbitals brings, so the crystal may be unstable against one.", "The hull is built from a list of measured and predicted phases of these elements, in the same method. Most of those were relaxed by a learned potential and then loosely by DFT, which in a few left the potential's cell as it was.", "The states at the Fermi level are averaged over about 0.1 eV.", "A label such as Mg1 counts that element's sites, in the structure's order.", "The formation energy is relative to hcp Mg, α-Ga and diamond Si.", "Our list of phases has no other structure of this formula, so none was compared."], "caution": "Some of these results are doubtful; see the notes after them.", "structure": {"cell": {"a": 16.09, "b": 4.52, "c": 6.601, "beta": 111.76}, "sites": [["Mg", "4i", 0.0929, 0, 0.4502], ["Mg", "4i", 0.1659, 0, 0.9476], ["Mg", "4i", 0.2987, 0, 0.7028], ["Mg", "4i", 0.4756, 0, 0.2173], ["Ga", "4i", 0.3238, 0, 0.315], ["Si", "2a", 0, 0, 0]], "relaxed_in": "r²SCAN", "before_relaxation": {"source": "a calculated one from the Alexandria database", "space_group": "C2/m", "cell": {"a": 16.231, "b": 4.6, "c": 6.576, "beta": 111.71}, "sites": [["Mg", "4i", 0.0944, 0, 0.4468], ["Mg", "4i", 0.1641, 0, 0.9478], ["Mg", "4i", 0.2987, 0, 0.7067], ["Mg", "4i", 0.4762, 0, 0.2178], ["Ga", "4i", 0.3234, 0, 0.3134], ["Si", "2a", 0, 0, 0]]}}, "values": {"formation_energy_eV_per_atom": -0.074, "energy_above_hull_meV_per_atom": 72, "cohesive_energy_eV_per_atom": 2.26, "band_gap_eV": 0.0, "states_at_fermi_level_per_eV_per_atom": 0.27, "unenhanced_sommerfeld_coefficient_mJ_per_K2_per_mol_of_atoms": 0.64, "density_g_per_cm3": 2.7, "volume_Å3_per_atom": 20.27, "magnetic_order": "none", "dimensions_of_bonding": 3, "is_polar": false, "nearest_neighbours_Å": {"Mg–Ga": 2.74, "Mg–Si": 2.78}, "neighbours": {"Mg1": "2 Ga at 2.79 Å, 1 Si at 2.79 Å and 7 Mg at 2.98 to 3.29 Å", "Mg2": "3 Ga (1 at 2.79 and 2 at 2.89 Å), 1 Si at 2.82 Å and 8 Mg at 3.05 to 3.39 Å", "Mg3": "3 Ga (1 at 2.74 and 2 at 2.97 Å) and 10 Mg at 3.11 to 3.53 Å", "Mg4": "1 Ga at 2.75 Å, 2 Si at 2.78 Å and 10 Mg at 2.98 to 3.60 Å [1 more Ga at 3.54 Å]", "Ga": "9 Mg at 2.74 to 2.97 Å", "Si": "8 Mg (4 at 2.78, 2 at 2.79 and 2 at 2.82 Å) [distorted cube]"}, "lowest_mixture_of_other_formulas": [{"formula": "Mg5Ga2", "space_group": "Ibam", "share_of_atoms": 0.636, "formation_energy_eV_per_atom": -0.142, "structure_is_from": "the Materials Project"}, {"formula": "Mg2Si", "space_group": "Fm-3m", "share_of_atoms": 0.273, "formation_energy_eV_per_atom": -0.204, "structure_is_from": "the Materials Project"}, {"formula": "Mg", "share_of_atoms": 0.091}], "energy_above_that_mixture_meV_per_atom": 72}, "notes_on_the_results": {"notes": ["Started from a learned potential's guess instead, DFT relaxes the crystal into another form, which isn't clearly lower.", "No moments survive from a start with parallel spins."]}, "run_times": {"relaxation_and_ground_state": ["The learned potential PET-MAD, first guess at the structure, which DFT may not use (11 atoms): 18 s on 4 vCPUs (AMD EPYC).", "r²SCAN single point, 4 runs (11 atoms): from 10 s (144 k-points, light settings) to 20 s (48 k-points, spin-polarised) on 4 vCPUs (AMD EPYC), summing to 59 s.", "r²SCAN single point, 4 runs (11 atoms): from 6 s (405 k-points) to 9 s (160 k-points, spin-polarised, light settings) on 16 vCPUs (AMD EPYC), summing to 32 s.", "r²SCAN relaxation, 5 runs (11 atoms): from 7 s (64 k-points, 4 steps) to 19 s (432 k-points, 6 steps) on 16 vCPUs (AMD EPYC), summing to 67 s.", "r²SCAN single point with band energies (11 atoms, 243 k-points, bands at 282 k-points): 10 s on 16 vCPUs (AMD EPYC).", "Together these used 34 vCPU-minutes."]}}